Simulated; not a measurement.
{"material": "amorphous Sn₅₂Zn₂₈Ge₂₀ oxide", "family": "amorphous oxide semiconductors", "design": {"base": "Sn", "second": "Zn", "second_percent": 28, "third": "Ge", "third_percent": 20, "fourth": null, "fourth_percent": 0}, "nominal_atomic_percent": {"Ge": 7.35, "O": 63.24, "Sn": 19.12, "Zn": 10.29}, "method": "One cell of this glass, which learned potentials quenched from the melt and DFT then relaxed. One cell's values scatter about the glass's. Springs kept the hot anions from pairing. So fast a quench leaves more disorder than a real glass has, and the composition may really crystallise or unmix. VASP then calculated the cells in r²SCAN+rVV10 at one k-point, without spin. A cell counts as relaxed if no force is over 0.15 eV/Å. A learned potential proposes how the ions follow a strain or a field, and directions in which it slides are pinned. That can leave one cell's modulus a fifth too high. The moduli are Voigt's averages, an upper bound. Neighbours are counted within 1.32 times the cation's usual distance to its three nearest anions, and their means are over the cations. The mean bond length averages each kind of bond's median. The formation energy is from the elements' crystals and molecules, whose runs had their own cutoff and k-meshes, with no correction. The electrons' responses are plain r²SCAN's. ε∞ is from our DFT code, by perturbation theory on a 3×3×3 mesh, with the cells as VASP had relaxed them. The ions' part of κ is VASP's, with Born charges from a finite field at one k-point. The spectrum is VASP's, of independent electrons on a 3×3×3 mesh, with the empty bands raised by HSE06's shift. Tauc's line is fitted where α is 30,000 to 200,000 per cm, and no gap is given where it ends well below the cells' lowest transitions. The index is at 633 nm, from our DFT code's ε∞, with that spectrum's dispersion.", "check_against_measurements": {"summary": "Against measurements on dense films and bulk glasses of oxides and oxynitrides, this method's mean error, and its root-mean-square error in a change, were: density 1% low and 5% (45 cases); Young's modulus 18% low and 21% (29 cases); index 1% high and 3% (34 cases); dielectric constant κ 3% low and 37% (76 cases); Tauc gap 13% low and 23% (31 cases, and 1 with no value). Over amorphous materials of all sorts, they were 1% high and 2% for 50 bond lengths, and 1% high and 13% for 53 coordination numbers. No formation energy or thermal conductivity was compared. Those cases had ε∞ from VASP's finite field at one k-point, so the index and κ with our DFT code's ε∞ haven't been compared with measurements.", "properties": {"density": {"bar": "met", "least_change_taken_as_resolved": "12%"}, "Young's modulus": {"bar": "missed, with an error in a change of 21% (23% among films), against a bar of 11% and 64% for predicting no change", "least_change_taken_as_resolved": "26%"}, "refractive index": {"bar": "missed, with an error in a change of 4.1% among films, against a bar of 3.5% and 19% for predicting no change", "least_change_taken_as_resolved": "7%"}, "dielectric constant κ": {"bar": "missed, with an error in a change of 37% (45% among films), against a bar of 15% and 90% for predicting no change", "least_change_taken_as_resolved": "57%"}, "mean bond length": {"bar": "missed, with an error in a change of 2.7% among films, against a bar of 2% and 22% for predicting no change", "least_change_taken_as_resolved": "4%"}, "mean coordination number": {"bar": "missed, with an error in a change of 13% (15% among films), against a bar of 10% and 69% for predicting no change", "least_change_taken_as_resolved": "17%"}}}, "atoms_in_the_cell": {"Ge": 7, "O": 62, "Sn": 19, "Zn": 10}, "density_g_per_cm3": 6.048, "youngs_modulus_gpa": 117.619, "mean_coordination": 5.194, "mean_bond_length_angstrom": 1.998, "formation_energy_ev_per_atom": -1.723, "static_dielectric_constant": 12.004, "refractive_index": 2.059, "bulk_modulus_gpa": 97.111, "shear_modulus_gpa": 45.303, "electronic_dielectric_constant": 4.06, "hse06_gap_between_levels_at_gamma_ev": 2.593, "failures": [], "structure_from_the_learned_potential": {"cubic_cell_side_angstrom": 10.67, "positions_angstrom": {"Ge": [[9.329, 3.155, 6.054], [2.676, 1.303, 3.28], [3.318, 2.487, 5.933], [4.081, 7.049, 2.559], [0.495, 3.216, 1.865], [1.308, 4.717, 4.726], [5.179, 0.572, 8.15]], "O": [[0.009, 3.457, 8.686], [7.61, 7.079, 7.537], [6.444, 8.586, 4.886], [3.82, 9.186, 0.611], [5.595, 7.737, 2.006], [9.277, 3.256, 1.684], [9.268, 1.097, 9.313], [9.608, 0.805, 2.847], [1.961, 0.136, 2.19], [5.476, 6.42, 6.23], [2.167, 1.447, 4.959], [9.637, 9.985, 0.778], [0.891, 8.375, 1.683], [7.265, 5.383, 1.481], [1.125, 0.472, 7.516], [2.295, 2.747, 2.296], [1.714, 7.981, 9.279], [3.465, 7.963, 3.967], [2.849, 6.569, 1.328], [0.284, 3.794, 3.566], [7.209, 1.914, 0.365], [2.48, 2.065, 9.882], [9.522, 1.412, 6.129], [7.387, 7.85, 10.479], [8.445, 3.1, 4.538], [5.089, 3.003, 5.638], [5.03, 4.528, 7.977], [4.393, 1.055, 3.532], [8.636, 8.472, 2.804], [4.18, 0.831, 6.6], [6.409, 3.202, 2.438], [0.169, 4.086, 6.07], [4.569, 4.255, 0.198], [3.172, 8.683, 6.451], [9.488, 5.928, 2.608], [9.351, 6.913, 5.502], [2.543, 5.165, 9.193], [0.623, 9.411, 4.43], [9.495, 8.97, 8.899], [6.588, 10.168, 1.423], [3.782, 10.401, 8.942], [10.066, 6.897, 0.253], [4.315, 5.387, 3.096], [2.575, 3.166, 7.414], [1.304, 6.297, 3.779], [6.354, 10.063, 9.041], [8.837, 9.556, 6.523], [4.89, 7.372, 9.431], [10.253, 6.027, 8.237], [1.178, 4.61, 1.024], [1.299, 10.412, 9.982], [6.738, 0.938, 7.101], [1.762, 5.97, 6.136], [7.245, 4.848, 9.503], [2.894, 3.958, 4.863], [4.455, 1.519, 0.822], [8.161, 3.785, 7.179], [5.283, 2.185, 8.863], [6.859, 0.553, 3.85], [0.297, 1.908, 0.589], [0.72, 8.545, 6.826], [6.983, 5.39, 4.291]], "Sn": [[1.181, 4.888, 7.786], [6.02, 6.179, 8.334], [5.704, 8.839, 0.103], [8.176, 4.371, 3.033], [6.503, 3.852, 0.436], [8.318, 7.086, 1.333], [2.993, 0.302, 0.342], [2.222, 9.504, 8.018], [3.731, 3.491, 9.163], [0.153, 8.725, 10.372], [0.697, 6.352, 1.828], [10.361, 9.636, 2.688], [7.383, 6.93, 5.447], [0.637, 1.61, 9.146], [5.894, 1.251, 2.12], [9.056, 1.276, 0.811], [9.604, 7.709, 7.317], [8.181, 10.502, 8.144], [1.754, 7.836, 5.17]], "Zn": [[5.622, 1.014, 5.235], [10.656, 10.441, 6.048], [6.312, 3.118, 7.3], [8.559, 1.113, 4.422], [3.112, 6.868, 10.062], [4.732, 8.17, 5.554], [5.061, 4.82, 4.808], [9.014, 4.612, 8.785], [6.831, 9.237, 3.136], [3.351, 4.329, 1.754]]}}, "structure_relaxed_by_dft": {"cubic_cell_side_angstrom": 10.658, "positions_angstrom": {"Ge": [[9.308, 3.156, 6.064], [2.64, 1.289, 3.286], [3.298, 2.471, 5.932], [4.096, 7.045, 2.554], [0.485, 3.205, 1.855], [1.303, 4.707, 4.718], [5.177, 0.568, 8.143]], "O": [[10.654, 3.463, 8.675], [7.606, 7.083, 7.529], [6.455, 8.579, 4.882], [3.84, 9.198, 0.662], [5.62, 7.738, 2.007], [9.256, 3.25, 1.671], [9.251, 1.107, 9.286], [9.594, 0.812, 2.852], [1.901, 0.126, 2.189], [5.473, 6.407, 6.219], [2.125, 1.424, 4.968], [9.629, 9.974, 0.77], [0.903, 8.358, 1.661], [7.25, 5.367, 1.482], [1.14, 0.482, 7.503], [2.284, 2.73, 2.285], [1.724, 7.971, 9.27], [3.473, 7.956, 3.963], [2.857, 6.561, 1.33], [0.276, 3.784, 3.558], [7.196, 1.922, 0.342], [2.476, 2.06, 9.871], [9.5, 1.406, 6.167], [7.385, 7.834, 10.463], [8.439, 3.08, 4.536], [5.074, 2.986, 5.641], [5.011, 4.539, 7.973], [4.36, 1.031, 3.528], [8.663, 8.473, 2.799], [4.146, 0.819, 6.607], [6.393, 3.187, 2.439], [0.164, 4.085, 6.064], [4.555, 4.26, 0.202], [3.182, 8.671, 6.451], [9.476, 5.914, 2.61], [9.353, 6.886, 5.488], [2.532, 5.163, 9.193], [0.644, 9.394, 4.423], [9.484, 8.978, 8.872], [6.618, 10.18, 1.404], [3.792, 10.37, 8.951], [10.043, 6.884, 0.248], [4.327, 5.381, 3.095], [2.558, 3.165, 7.411], [1.302, 6.289, 3.773], [6.369, 10.054, 9.023], [8.835, 9.545, 6.479], [4.888, 7.384, 9.425], [10.245, 6.037, 8.233], [1.177, 4.605, 1.021], [1.29, 10.397, 9.967], [6.725, 0.939, 7.072], [1.783, 5.957, 6.13], [7.228, 4.859, 9.497], [2.884, 3.929, 4.84], [4.444, 1.516, 0.825], [8.137, 3.805, 7.179], [5.271, 2.185, 8.854], [6.841, 0.545, 3.853], [0.278, 1.901, 0.573], [0.73, 8.525, 6.819], [6.985, 5.366, 4.295]], "Sn": [[1.176, 4.892, 7.779], [6.014, 6.185, 8.325], [5.714, 8.848, 0.098], [8.167, 4.352, 3.031], [6.484, 3.845, 0.433], [8.3, 7.075, 1.343], [2.98, 0.302, 0.341], [2.225, 9.498, 8.011], [3.72, 3.492, 9.155], [0.147, 8.706, 10.347], [0.692, 6.345, 1.823], [10.397, 9.65, 2.67], [7.38, 6.915, 5.437], [0.633, 1.617, 9.133], [5.875, 1.246, 2.131], [9.026, 1.261, 0.804], [9.593, 7.706, 7.297], [8.188, 10.512, 8.094], [1.767, 7.817, 5.168]], "Zn": [[5.594, 0.988, 5.235], [0.024, 10.446, 6.017], [6.299, 3.128, 7.295], [8.547, 1.086, 4.444], [3.118, 6.855, 10.055], [4.738, 8.175, 5.547], [5.047, 4.805, 4.81], [9.0, 4.631, 8.799], [6.858, 9.235, 3.133], [3.338, 4.329, 1.76]]}}, "run_times": ["r²SCAN response to a field in our DFT code, 4 runs (98 to 101 atoms): 28 to 38 s each on one H100."]}